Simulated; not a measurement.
{"formula": "SrVCoP2", "space_group": "I-4m2", "property": "magnetic ground state among collinear orders", "method": {"name": "r²SCAN", "program": "dft", "known_error": "On metals of V to Ni other than oxides and halides in our tests, it told rightly whether a magnet has a net moment or is an antiferromagnet in 82 of 96, made strong magnets' net moments 14% too large on average, and gave moments to 13 of 22 that have no magnetic order. Its competing phases and elements may have used any of our builds. Put on one zero, their energies agreed within 0.13 meV per atom in nine of ten, but about one magnetic run in fifty ended in another state."}, "notes": ["The moments are spins alone, and a site's is that within a sphere whose radius is about 0.4 of its atom's shortest bond.", "r²SCAN puts the magnetic metals Cr, Fe and Co too low in energy beside many of their compounds, so one that has been made can seem unstable, most of all where that element is among its competing phases.", "Plain r²SCAN's moments in the antiferromagnetic metals that we tested were about right where the measured ones are large, but 1 to 2 μB too high where those are about 2 μB or less. Plain r²SCAN also gives moments, small or large, to many metals that have no magnetic order."], "caution": "Some of these results are doubtful; see the notes after them.", "structure": {"cell": {"a": 3.822, "c": 12.224}, "sites": [["Sr", "2a", 0, 0, 0], ["V", "2c", 0, 0.5, 0.25], ["Co", "2d", 0, 0.5, 0.75], ["P", "4e", 0, 0, 0.3555]], "relaxed_in": "r²SCAN", "starting_structure": "a calculated one from the Alexandria database"}, "values": {"magnetic_order": "antiferromagnetic", "kind_of_order_is_decided_in_this_method": false, "net_moment_μB_per_formula_unit": 0.0, "site_moments_μB": {"V": [1.13, -1.13], "Co": [1.01, -1.01], "P": [0.03, -0.03]}, "list_of_orders": [{"order": "the ground state's order (spins opposed in none of the Co–V pairs at 2.71 Å, none of the Co–Co pairs at 3.83 Å and 1/5 of the Co–V pairs at 6.07 Å)", "energy_meV_per_magnetic_atom": -1.5}, {"order": "spins opposed in none of the Co–V pairs at 2.71 Å, none of the Co–Co pairs at 3.83 Å and 1/10 of the Co–V pairs at 6.07 Å", "energy_meV_per_magnetic_atom": -1.3}, {"order": "parallel spins", "energy_meV_per_magnetic_atom": 0}, {"order": "Co opposed to V (spins opposed in all of the Co–V pairs at 2.71 Å, none of the Co–Co pairs at 3.83 Å and all of the Co–V pairs at 6.07 Å) (1.3 μB on Co)", "energy_meV_per_magnetic_atom": 8.3}]}, "ground_state": {"method": "r²SCAN", "program": "dft", "energy_above_hull_meV_per_atom": 91}, "notes_on_the_results": {"notes": ["By their coarse meshes of k-points, the list's energies can be several meV off.", "The magnetic order is undecided, since the lowest states are too close to rank with confidence. One of them has a net moment of 2.3 μB per formula unit, and the values are for another. Spins are parallel out to 6.04 Å, and opposed in all of the Co–V pairs at 6.11 Å and in all of the Co–Co pairs at 6.68 Å. The spins form alternating (001) layers, 6.1 Å apart.", "This is the lowest state found from 12 collinear starts. The list's distances and energies, per V or Co atom, are from rougher runs with fewer k-points, on the structure relaxed from parallel spins. With the two compared states relaxed and with the full k-points, this state lies 1.6 meV per V or Co atom below parallel spins. The list leaves out further states, from +20 up."]}}